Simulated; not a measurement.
{"formula": "CaTaO2N", "space_group": "Pmc2_1", "property": "the band gap in LAK, TASK, mTASK or HLE17, semilocal stand-ins for a hybrid", "method": {"name": "a meta-GGA made for gaps, starting from the crystal as relaxed in r²SCAN", "program": "VASP 6.6.1", "settings": {"functional": "mTASK"}, "run_in": "mTASK", "in_general": "Each meta-GGA is self-consistent on the ground state's structure and magnetic order, without spin–orbit coupling. Against measured gaps, our mean signed errors for s–p semiconductors and for insulators over 4.5 eV were: TASK +0.1 and −0.5 eV, mTASK +0.4 and +0.5, LAK −0.2 and −2.4, HLE17 −0.3 and −1.7, and r²SCAN −0.6 and −2.5. All were low for oxides with empty d shells, and TASK averaged −0.7 in oxides and fluorides. VASP gives the levels, and our own scripts find the band edges. Any check in GPAW calls Libxc through a wrapper of our own for LAK and HLE17, and makes some of its PAW files afresh.", "caveats": ["The real crystal has O and N mixed. This is an ordered model of it."]}, "values": {"band_gap_in_mTASK_in_eV": 2.44, "excess_of_the_least_direct_gap_over_the_band_gap_in_mTASK_in_eV": 0.04}, "structure": {"cell": {"a": 7.788, "b": 5.559, "c": 5.667}, "sites": [["Ca", "2a", 0, 0.2352, 0], ["Ca", "2b", 0.5, 0.2565, 0.0825], ["Ta", "4c", 0.2543, 0.2645, 0.5469], ["O", "2a", 0, 0.329, 0.5475], ["O", "2b", 0.5, 0.1531, 0.5026], ["O", "4c", 0.2034, 0.0378, 0.2348], ["N", "4c", 0.2953, 0.4643, 0.8154]], "relaxed_in": "r²SCAN", "starting_structure": "a calculated one from the Materials Project"}, "notes_on_the_results": {"notes": ["Band gap in mTASK, by VASP, on the structure that r²SCAN gave: 2.44 eV, indirect, from the zone-boundary point k = (0.5, 0, 0) to Γ. The least direct gap is 2.48 eV, at Γ. Here k is in the reciprocal axes of the conventional cell.", "Band gap in r²SCAN itself, by our DFT code in the ground state: 2.01 eV, indirect, from the zone-boundary point k = (0.5, 0, 0) to Γ."]}, "run_times": {"this_calculation": ["VASP, mTASK ground state and band-edge search (20 atoms, 36 k-points): 7.7 min on 16 vCPUs (AMD EPYC)."]}}